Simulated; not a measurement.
{"formula": "Sr2AlTiS5", "space_group": "Cmc2_1", "property": "electric field gradients and quadrupole couplings", "method": {"name": "r²SCAN", "program": "dft", "known_error": "In our tests on 74 crystals, none a known magnet or with a U, 83 quadrupole couplings lay typically 10% from the measured ones, but small ones can be far off, and in four salts with nearly degenerate d orbitals Fe's Mössbauer splittings were mostly 1.6 to 3 times too large."}, "notes": ["The gradients are for atoms at rest. Vzz is the tensor's principal value of largest size. A coupling is the size of eQVzz/h, for the isotope's tabulated quadrupole moment Q (Stone, IAEA, INDC(NDS)-0833, 2021). A site's number counts its element's sites in the structure's order.", "The gradients are those of the magnetic state, whose order, uneven filling of the orbitals or slight distortion can give a site a gradient or an asymmetry that the structure's symmetry forbids. Where it makes a site's atoms differ, the largest is given. An NQR line leaves out the hyperfine field of that order, which would split it.", "The remaining notes are on the crystal's structure and ground state.", "r²SCAN can choose the wrong magnetic order, or give one to a crystal that really has none."], "caution": "Some of these results are doubtful; see the notes after them.", "values": {"sites": {"Sr1": {"Vzz_1e21_V_per_m2": -4.8, "asymmetry": 0.55, "isotope": "87Sr", "quadrupole_coupling_size_MHz": 35.4, "highest_NQR_line_MHz": 5.76}, "Sr2": {"Vzz_1e21_V_per_m2": -1.84, "asymmetry": 0.17, "isotope": "87Sr", "quadrupole_coupling_size_MHz": 13.6, "highest_NQR_line_MHz": 2.25}, "Al": {"Vzz_1e21_V_per_m2": -1.41, "asymmetry": 0.82, "Vzz_axis": "towards a neighbouring S", "isotope": "27Al", "quadrupole_coupling_size_MHz": 4.99, "highest_NQR_line_MHz": 1.36}, "Ti": {"Vzz_1e21_V_per_m2": 6.02, "asymmetry": 0.19, "isotope": "49Ti", "quadrupole_coupling_size_MHz": 35.9, "highest_NQR_line_MHz": 7.67}, "S1": {"Vzz_1e21_V_per_m2": 6.21, "asymmetry": 0.19, "isotope": "33S", "quadrupole_coupling_size_MHz": 10.4, "highest_NQR_line_MHz": 5.24}, "S2": {"Vzz_1e21_V_per_m2": 2.64, "asymmetry": 0.32, "isotope": "33S", "quadrupole_coupling_size_MHz": 4.44, "highest_NQR_line_MHz": 2.26}, "S3": {"Vzz_1e21_V_per_m2": -2.21, "asymmetry": 0.9, "isotope": "33S", "quadrupole_coupling_size_MHz": 3.71, "highest_NQR_line_MHz": 2.09}, "S4": {"Vzz_1e21_V_per_m2": -1.47, "asymmetry": 0.89, "isotope": "33S", "quadrupole_coupling_size_MHz": 2.47, "highest_NQR_line_MHz": 1.39}, "S5": {"Vzz_1e21_V_per_m2": 4.99, "asymmetry": 0.28, "isotope": "33S", "quadrupole_coupling_size_MHz": 8.38, "highest_NQR_line_MHz": 4.24}}}, "structure": {"cell": {"a": 3.864, "b": 17.115, "c": 12.154}, "sites": [["Sr", "4a", 0, 0.1187, 0], ["Sr", "4a", 0, 0.1325, 0.3742], ["Al", "4a", 0, 0.4366, 0.249], ["Ti", "4a", 0, 0.2134, 0.6607], ["S", "4a", 0, 0.0535, 0.6474], ["S", "4a", 0, 0.2923, 0.0311], ["S", "4a", 0, 0.3104, 0.3056], ["S", "4a", 0, 0.35, 0.6819], ["S", "4a", 0, 0.5003, 0.4059]], "relaxed_in": "r²SCAN", "starting_structure": "a calculated one from the Alexandria database"}, "ground_state": {"method": "r²SCAN", "program": "dft", "energy_above_hull_meV_per_atom": 40, "magnetic_order": "antiferromagnetic"}, "notes_on_the_results": {"notes": ["By Löwdin's projections, Al's p orbital along the axis of Vzz holds 0.56 electrons, and the two across it 0.54 each on average. These counts move charge from anions to cations, so they compare only between sites with like neighbours, and to about 0.03 electron. In our tests an imbalance of under 0.2 electron followed the gradient poorly.", "Where the asymmetry is near 1, Vzz's sign and axis say little.", "The remaining notes are on the crystal's structure and ground state.", "Without a U, the gap in r²SCAN of a compound with moments on an open d shell can be several times too narrow."]}, "run_times": {"this_property": ["r²SCAN single point with electric field gradients (18 atoms, 144 k-points, spin-polarised): 84 s on 16 vCPUs (AMD EPYC).", "r²SCAN single point (18 atoms, 144 k-points, spin-polarised): 85 s on 16 vCPUs (AMD EPYC).", "Together these used 45 vCPU-minutes."]}}